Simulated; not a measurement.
{"formula": "CaBi2O4", "space_group": "C2/m", "property": "point defect", "of": {"defect": "Mn on Ca's site"}, "method": {"name": "r²SCAN supercell at one k-point, searched from several starting structures in PBEsol, corrected for its size, and set against HSE06's band edges", "program": "VASP 6.6.1, with our DFT code for the band edges and the permittivity, and pydefect 0.10.1 for the correction", "known_error": "Twenty-nine levels of Ti to Cu, nearly all in tetrahedral semiconductors, were 0.2 eV from measured ones on average, but both in gaps of over 3.5 eV were 0.8 too high; formation energies were 0.5 eV off for Schottky and Frenkel pairs, nearly all in halides, and a like calculation of neutral oxygen vacancies was 0.8 eV off."}, "notes": ["Charges from +5 to −1 were calculated, in a supercell of 56 atoms whose images lie 9.7 Å apart. There, at one mean-value k-point, away from Γ, VASP relaxed 42 defect structures with PBEsol, and then, with r²SCAN, the best at each charge that the defect held. A relaxation stops, often at its first step in the second functional, once it is predicted to gain under 4 meV more in the first or 8 meV in the second, and that gain is counted. One that runs out of steps may have up to 50 meV left. The size correction (after Kumagai and Oba) uses a static permittivity of 7 to 43 by axis."], "caution": "Some of these results are doubtful; see the notes after them.", "values": {"host_band_gap_eV": 2.91, "stable_charges": [2, 1, 0], "further_charges_may_be_stable": true, "transition_levels": [{"charges": "+2/+1", "above_valence_band_eV": 1.83, "below_conduction_band_eV": 1.08}, {"charges": "+1/0", "above_valence_band_eV": 1.94, "below_conduction_band_eV": 0.97}], "formation_energy_with_fermi_level_at_valence_band_top_eV": {"+2": -2.99, "+1": -1.16, "0": 0.79}, "formation_energy_with_fermi_level_in_mid_gap_eV": -0.07, "growth_for_these_energies": {"favours_the_defect": "most", "chemical_potentials_from_elements_at_0_K_eV": {"Mn": -2.24, "Ca": -4.48}, "in_equilibrium_with": ["the phases into which the crystal would decompose, in its place", "elemental Bi", "solid Bi₂O₃ from the Materials Project", "solid Ca₄Bi₆O₁₃ from the Materials Project", "solid Ca₂Mn₃O₈ from the Materials Project"]}, "unpaired_electrons": {"+2": 3, "+1": 4, "0": 5}, "capture_of_a_carrier": {"charge_before": 1, "captures": "hole", "zero_phonon_line_eV": 1.83, "relaxation_energy_eV": 1.28, "mean_phonon_energy_meV": 41, "huang_rhys_factor": 31.1, "classical_barrier_to_nonradiative_capture_eV": 0.06, "emission_peak_if_radiative_eV": null, "emission_width_at_300_K_eV": null}}, "structure": {"cell": {"a": 11.241, "b": 3.519, "c": 6.653, "beta": 112.82}, "sites": [["Ca", "2a", 0, 0, 0], ["Bi", "4i", 0.2131, 0, 0.7294], ["O", "4i", 0.1831, 0, 0.3236], ["O", "4i", 0.368, 0, 0.0434]], "relaxed_in": "r²SCAN", "starting_structure": "a calculated one from the Alexandria database"}, "ground_state": {"method": "r²SCAN", "program": "our DFT code", "energy_above_hull_meV_per_atom": 27, "magnetic_order": "none"}, "notes_on_the_results": {"notes": ["Aligned by the mean electrostatic potential, HSE06's valence-band top lies 0.47 eV below r²SCAN's, and its conduction-band bottom 0.25 eV above r²SCAN's, whose gap is 2.19 eV with the supercell's settings. These values leave out spin–orbit coupling, which narrows the ground state's gap by 0.07 eV. Unless it is said below, a deep level stays put while those edges move, so its depth changes by that edge's shift.", "At a charge of +2, with three unpaired electrons and 93% of the atoms' spin on one Mn, it has 6 O at 1.88 to 2.00 Å, where Ca had 6 O at 2.33 to 2.39 Å. At a charge of +4, with one unpaired electron and 65% of the atoms' spin on one Mn, it has 6 O at 1.78 to 2.02 Å, where Ca had 6 O at 2.33 to 2.39 Å. At a charge of +1, with four unpaired electrons and 94% of the atoms' spin on one Mn, it has 6 O at 1.97 to 2.23 Å, where Ca had 6 O at 2.33 to 2.39 Å. At a charge of 0, with five unpaired electrons and 95% of the atoms' spin on one Mn, it has 6 O at 2.11 to 2.37 Å, where Ca had 6 O at 2.33 to 2.39 Å.", "These energies put the crystal 14 meV per atom above its competing phases of other formulas, which is within the functional's error, so it is taken as level with them, which narrows the chemical potentials' range or fixes them.", "At a charge of +1 the defect can capture a hole from the valence-band top, which frees 1.83 eV. The atoms then move, by 4.8 amu^½ Å in mass-weighted distance, and give 1.28 eV to phonons, so the emission peaks at 0.55 eV. Of that relaxation, 0.46 eV is the correction for the cell's size, mostly for the ions' polarisation beyond it. The motion and its forces are only those within the cell. By the forces that set off that motion, the phonons' mean energy is 41 meV, and so the Huang–Rhys factor is 31. That makes the band 0.54 eV wide at half its height in the cold, and 0.66 eV at 300 K. The two states' parabolas cross 0.06 eV up, which is the classical barrier to capture without light. Any error in HSE06's gap passes into these energies. Stiff modes rule the phonons' mean energy, so the Huang–Rhys factor is a lower bound. This isn't the light of a transition within Mn's own d or f shells, which wasn't calculated. By these energies so much of what the capture frees goes to phonons that it would hardly give light, so its peak and width are only for information. The hole is taken from its band's edge, though by this method it first traps itself in this crystal, by 0.43 eV, which would lower the zero-phonon line by as much. In our tests in GaN, this method's emission peaks were 0.15 to 0.9 eV too low.", "Where Mn has a partly filled d or f shell, its levels are less sure, since r²SCAN misplaces such a shell. At a charge of +5 a state with two unpaired electrons lay lowest in PBEsol, but had some of its charge in a band. So the one that was kept, with no unpaired electrons, may be an excited state, and that charge more stable than it seems.", "The charge +3 misses being stable by 0.40 eV. But its hole is taken to move with the valence-band top from r²SCAN to HSE06, which adds 0.47 eV, while those at +4 aren't, in much the same structure. So it may be stable, and its energy and levels aren't settled. Whether a charge more positive than +2 is stable isn't known, since that turns on an energy that this method can't give.", "With the Fermi level at the valence-band top, the formation energy is 7.00 eV at a charge of −1. By these runs that charge is never stable, and in a larger cell the defect may not keep it.", "O₂ is taken as no richer than at 1000 K and 1 bar, and all else is at 0 K. Elemental Mn is taken as antiferromagnetic, body-centred cubic δ-Mn. That came out below α-Mn, the real form at room temperature, in the collinear magnetic orders that we calculated. With the Fermi level near enough to the valence-band top its energy is below zero, so it would form until it had pushed the Fermi level back.", "The charge +1 is stable by only 0.06 eV, which is within this method's error, so it may not be stable at all. Only the nearest neighbours are listed, so longer bonds may be left out. In such a compound of Bi, HSE06's gap may be too wide as well as too narrow, and the levels' depths err with it. The edges' error also passes into the formation energies of charged states, and of those with a shallow or localised carrier.", "At one or more charges, the potentials at the distant atoms, on which the correction for the supercell's size is aligned, disagree among themselves. So that correction is unusually uncertain there, and the values that it's likeliest to spoil aren't given.", "The remaining notes are on the crystal's structure and ground state.", "The crystal lies 27 meV per atom above another structure of this formula, one from the Materials Project in space group C2/c.", "Without spin–orbit coupling, a wide gap in r²SCAN of an oxide of Bi is typically within about 10% of the measured edge of absorption."]}, "run_times": {"this_property": ["Our DFT code, r²SCAN single point (7 atoms, 80 k-points): 6 s on 4 vCPUs (AMD EPYC).", "Our DFT code, HSE06 single point with band energies (7 atoms, 80 k-points, bands at 2 k-points): 36 s on 16 vCPUs (AMD EPYC).", "Our DFT code, r²SCAN single point with band energies (7 atoms, 225 k-points, bands at 4 k-points): 9 s on 4 vCPUs (AMD EPYC).", "Our DFT code, r²SCAN DFPT Γ-point phonons, permittivity and Born charges with their ground state (7 atoms, 120 k-points, further k-points of its own for the field's response): 20 s on 16 vCPUs (AMD EPYC).", "pydefect, finite-size charge corrections, 47 runs: 2 to 4 s each on 4 vCPUs, summing to 2.0 min.", "Its runs, timed or not, include those on the perfect crystal, and any on an element, but not those behind its hull of competing phases."]}}